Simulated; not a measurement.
{"formula": "In2AlAs3", "space_group": "I-4m2", "property": "second-order optical susceptibility", "method": {"name": "r²SCAN perturbation theory to third order, for the electrons at low frequency with the ions held, on the structure from r²SCAN+rVV10", "program": "The DFT code, with our own scripts for the figures over directions", "known_error": "In our tests on CdTe, ZnGeP₂, GaAs and ZnO, whose gaps in r²SCAN are under 1.5 eV, the largest entries were 1.2, 1.2, 1.35 and 3.2 times those measured with infrared light (ZnO's by Zu et al., arXiv:2304.14532), and a smaller entry was far rougher."}, "notes": ["The response has local fields but no excitons, and keeps r²SCAN's own gap, which is about 0.9 eV on its k-mesh, though a mesh can miss the band edges.", "d is half of χ⁽²⁾, in Voigt's notation with x, y and z along a, b and c. Symmetry, and Kleinman's at low frequency, gives the entries that aren't listed, and all change sign in the inverted crystal.", "A powder's d is Kurtz and Perry's root mean square over orientations, which ignores phase matching. The largest d is a size, without its sign."], "caution": "The crystal's structure or ground state is in some doubt; see the notes after the results.", "values": {"powder_d_pm_per_V": 69.9, "largest_d_with_pump_and_harmonic_polarised_alike_pm_per_V": 95.6, "light_polarised_for_that_d": "at θ = 55° from z and φ = 0° from x", "d_pm_per_V": {"d31": 82.8}, "refractive_indices_for_light_polarised": {"across c": 3.256, "along c": 3.236}, "miller_ratio_pm_per_V": 0.08}, "structure": {"cell": {"a": 4.196, "c": 17.837}, "sites": [["In", "4e", 0, 0, 0.3374], ["Al", "2a", 0, 0, 0], ["As", "2c", 0, 0.5, 0.25], ["As", "4f", 0, 0.5, 0.5742]], "relaxed_in": "r²SCAN+rVV10", "starting_structure": "a calculated one, made by putting other elements into a structure from the Materials Project or the Crystallography Open Database and relaxing it with the learned potential PET-OMat"}, "ground_state": {"method": "r²SCAN+rVV10", "program": "dft", "energy_above_hull_meV_per_atom": 13, "magnetic_order": "none"}, "notes_on_the_results": {"notes": ["Miller's ratio is the powder's d over the cube of the mean linear susceptibility. The run bounds its own numerical error at 0.01 pm/V in an entry of d.", "The remaining notes are on the crystal's structure and ground state.", "At its size, the gap in r²SCAN+rVV10 is typically 20 to 40% too narrow, by our tests, and can be under half the real one."]}, "run_times": {"this_property": ["r²SCAN DFPT Raman tensors and χ⁽²⁾ with their ground state (6 atoms, 64 k-points, 512-point k-mesh for the density and further k-points of its own for the field's response): 6.5 min on 16 vCPUs (AMD EPYC)."]}}